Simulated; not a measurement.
{"formula": "MgTa2Ir3Sb3", "space_group": "Cc", "property": "point defect", "of": {"defect": "Mg vacancy"}, "method": {"name": "DD-RSH-CAM supercell at one k-point, with the atoms held where r²SCAN left them after a search in PBEsol, and corrected for its size", "program": "VASP 6.6.1, with our DFT code for the band gap and the permittivities, and pydefect 0.10.1 for the correction"}, "notes": ["Charges from +2 to −2 were calculated, in a supercell of 54 atoms whose images lie 9.8 Å apart. There, at one mean-value k-point, away from Γ, VASP relaxed ten defect structures with PBEsol, and then, with r²SCAN, the best at each charge that the defect held. A relaxation stops, often at its first step in the second functional, once it is predicted to gain under 4 meV more in the first or 8 meV in the second, and that gain is counted. One that runs out of steps may have up to 50 meV left. The size correction (after Kumagai and Oba) uses a static permittivity of 22 to 23 by axis.", "This method has missed carriers that trap themselves on low-spin Co in its oxides, so it may miss one on Ir here, and a level near a band edge may in truth be deeper."], "caution": "Some of these results are doubtful; see the notes after them.", "structure": {"cell": {"a": 7.608, "b": 13.17, "c": 7.614, "beta": 109.51}, "sites": [["Mg", "4a", 0, 0.0856, 0], ["Ta", "4a", 0.0027, 0.2517, 0.5052], ["Ta", "4a", 0.0048, 0.4168, 0.0051], ["Ir", "4a", 0.3644, 0.4065, 0.1145], ["Ir", "4a", 0.3721, 0.2402, 0.6373], ["Ir", "4a", 0.3969, 0.0833, 0.1368], ["Sb", "4a", 0.2417, 0.0774, 0.7565], ["Sb", "4a", 0.2508, 0.2468, 0.2578], ["Sb", "4a", 0.2662, 0.4198, 0.7488]], "relaxed_in": "r²SCAN", "starting_structure": "a calculated one from the Open Quantum Materials Database"}, "values": {"host_band_gap_eV": 1.38, "stable_charges": [0, -1, -2], "transition_levels": [{"charges": "0/-1", "above_valence_band_eV": null, "below_conduction_band_eV": null}, {"charges": "-1/-2", "above_valence_band_eV": null, "below_conduction_band_eV": null}]}, "ground_state": {"method": "r²SCAN", "program": "our DFT code", "energy_above_hull_meV_per_atom": 0, "magnetic_order": "none"}, "notes_on_the_results": {"notes": ["VASP then ran DD-RSH-CAM on three of the defect's structures and on the perfect cell, with the atoms held. Those are the states that were stable in r²SCAN or might become so, and the hybrid hasn't tested any other charge. The valence-band top is the perfect cell's highest level, moved by r²SCAN's step from its k-point to the true top, and the gap of 1.4 eV is DD-RSH-CAM's by our DFT code. These values leave out spin–orbit coupling, which narrows the ground state's gap by 0.10 eV. DD-RSH-CAM's share of exact exchange falls from 100% at short range to 6% at long range, which is the inverse of the crystal's electronic permittivity, and is half way between at 0.3 Å. Where a band edge is made of d levels whose shell isn't full, DD-RSH-CAM's gap can be far too wide: by 1 to 3 eV in the monoxides from MnO to NiO (Liu et al., 2020, J. Phys.: Condens. Matter 32, 015502). In our tests it is 0.7 eV too wide in TiO₂, whose shell is empty, and in LiCoO₂, whose cobalt has no moment, it is 6.5 eV where HSE06 gives 4.2.", "A carrier is widely spread in the hybrid. In so small a cell its exchange with itself and the size correction then make its level too deep, so that isn't settled. In our tests such acceptors came out 0.15 to 0.35 eV deeper than measured.", "As the Fermi level rises through the gap, the defect's charge goes from 0 to −1, then −2. (0/−1) isn't settled, and came out 0.17 eV above the valence-band top and 1.20 eV below the conduction-band bottom. (−1/−2) isn't settled, and came out 0.34 eV above the valence-band top and 1.04 eV below the conduction-band bottom. No positive state was found to be stable in the gap.", "Counting from the valence-band top, the study from r²SCAN's energies, in HSE06's gap of 1.5 eV, has (0/−1) at 0.05 eV; (−1/−2) at 0.22 eV. That puts (0/−1) 1.47 eV and (−1/−2) 1.30 eV below HSE06's conduction-band bottom.", "At a charge of 0, its 4 nearest Ir (at first 2.77 to 2.85 Å away) move about 0.05 Å outwards, and its 6 nearest Sb (at first 3.00 to 3.09 Å away) move about 0.05 Å inwards. At a charge of −1, with one unpaired electron and 33% of the atoms' spin on two Ir, its 4 nearest Ir (at first 2.77 to 2.85 Å away) move about 0.05 Å outwards, and its 6 nearest Sb (at first 3.00 to 3.09 Å away) move about 0.1 Å inwards. At a charge of −2, its 4 nearest Ir (at first 2.77 to 2.85 Å away) move about 0.1 Å outwards, and its 6 nearest Sb (at first 3.00 to 3.09 Å away) move about 0.1 Å inwards.", "At a charge of 0 and −1 a carrier has a wide orbital, which in so small a cell gains up to 0.12 eV too much by exchange with itself, so it may be bound that much less.", "The remaining notes are on the crystal's structure and ground state.", "Without spin–orbit coupling, a narrow gap in r²SCAN of a compound of Sb, Te, Hg or Tl can be too wide as well as too narrow."], "on_the_method": {"known_error": "This sort of defect wasn't checked systematically, but donors' levels deeper than 0.1 eV were 0.4 eV from measured ones on average, and anion vacancies' 0.2 eV."}}, "run_times": {"this_property": ["Our DFT code, r²SCAN DFPT permittivity and Born charges with their ground state (18 atoms, 4×4×4 k-mesh, further k-points of its own for the field's response): 2.7 min on 16 vCPUs (Intel Xeon).", "Our DFT code, RPA@r²SCAN dielectric matrix at one q-point with its ground state (18 atoms, 1 k-point, 1,500 empty bands, 150 eV screening cutoff): 43 s on 16 vCPUs (Intel Xeon).", "Our DFT code, DD-RSH-CAM single point (18 atoms, 36 k-points): 8.2 min on 16 vCPUs (Intel Xeon).", "Our DFT code, DD-RSH-CAM's screened stand-in single point with band energies (18 atoms, 36 k-points, bands at 2 k-points): 4.9 min on 16 vCPUs (Intel Xeon).", "Our DFT code, r²SCAN single point (18 atoms, 3×3×3 k-mesh): 22 s on 4 vCPUs (Intel Xeon).", "Our DFT code, HSE06 single point with band energies (18 atoms, 36 k-points, bands at 2 k-points): 4.2 min on 16 vCPUs (Intel Xeon).", "Our DFT code, r²SCAN single point with band energies (18 atoms, 63 k-points, bands at 4 k-points): 38 s on 4 vCPUs (Intel Xeon).", "Our DFT code, r²SCAN DFPT Γ-point phonons, permittivity and Born charges with their ground state (18 atoms, 4×4×4 k-mesh, further k-points of its own for the field's response): 5.5 min on 16 vCPUs (Intel Xeon).", "pydefect, finite-size charge corrections, 12 runs: 2 to 3 s each on 4 vCPUs, summing to 28 s.", "Its runs, timed or not, include those on the perfect crystal, and the semilocal search for the defect's structures."]}}